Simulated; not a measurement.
{"series": "on amorphous Ta₂O₅ with 4.7 OH per nm²: first a precursor of Zr binds at O–H and loses NMe₂ as HNMe₂; and in this step H₂O replaces the grafted group's NMe₂ with OH, releasing HNMe₂", "what_changes": "the rest of the precursor", "about": "These values are gathered from the members' own records, and the series may have further members that aren't given here. A pair of members is compared in the methods that have both. The methods disagree on it if two put it in opposite orders, each by more than any stated margin, and it's otherwise too close to tell if one is within that margin. Signs are counted likewise. A percentage is null where the mean size is within the margin. Agreement between methods doesn't show that they're right.", "quantities": [{"quantity": "the barrier from the lowest earlier minimum on the surface to the saddle, in eV", "methods_and_checks": ["Plane-wave PAW DFT on slabs in the DFT code, with no zero-point terms. A learned potential proposed the structures, r²SCAN+rVV10 converged them, and any other method is a single point on those. This sort of step missed our check against measurements. Against 4 measured apparent activation energies, of silanes with silica's OH and of water with Al–CH₃, with zero-point terms added, r²SCAN+rVV10 was off by 0.27 eV on average (31% of their mean size), and too low in 2. On the same structures the error was 0.26 eV (30%) in HSE06-D3(BJ), 0.28 eV (33%) in rev-vdW-DF2, 0.48 eV (56%) in RPBE. Of 5 differences over 0.3 eV between those cases, r²SCAN+rVV10 had the right sign in 3, and was off by 0.45 eV (55%) on average. One reference was measured in supercritical CO₂, and one is our slope through two measured rates. No barrier of a metal precursor, or on a nitride, was checked. As a rough test of energies, one molecule's ligand exchanges in r²SCAN+rVV10 released this share of a whole cycle's measured heat, which includes the film's condensation: 72% for Al₂O₃. RPBE has no dispersion term, so can put a state that dispersion binds, as it does a large adsorbed molecule, far too high. The methods' agreement is therefore also counted without it."], "members": [{"member": "Zr(NMe₂)₄", "note": "Its own record lists a doubt. A ligand on its prepared surface had taken a further hydrogen. It lies at whichever site of one amorphous patch its own search chose, so a difference from another member can be that of their sites.", "r²SCAN+rVV10": 0.82, "HSE06-D3(BJ)": 0.88, "rev-vdW-DF2": 0.81, "RPBE": 0.95, "ωB97M-V": 0.86}, {"member": "ZrCp(NMe₂)₃", "note": "Its own record lists a doubt. It counts from a metastable form of the surface, which other members may not. Its barrier is out of a deeper well, in which a bond has already changed. It lies at whichever site of one amorphous patch its own search chose, so a difference from another member can be that of their sites.", "r²SCAN+rVV10": 0.57, "HSE06-D3(BJ)": 0.63, "rev-vdW-DF2": 0.65, "RPBE": 1.09, "ωB97M-V": 0.62}], "agreement": {"margin": 0.03, "all methods but RPBE": {"on_each_member's_sign": {"agree": 2, "disagree": 0}, "on_each_pair's_order": {"agree": 1, "disagree": 0}}, "all methods": {"on_each_member's_sign": {"agree": 2, "disagree": 0}, "on_each_pair's_order": {"agree": 0, "disagree": 1}}, "HSE06-D3(BJ) against r²SCAN+rVV10": {"on_each_member's_sign": {"agree": 2, "disagree": 0}, "on_each_pair's_order": {"agree": 1, "disagree": 0}, "mean_difference": 0.06, "mean_absolute_difference_as_percent_of_the_mean_size": 8.6, "mean_absolute_difference_in_changes_between_members_as_percent_of_their_mean_size": 0.0}, "rev-vdW-DF2 against r²SCAN+rVV10": {"on_each_member's_sign": {"agree": 2, "disagree": 0}, "on_each_pair's_order": {"agree": 1, "disagree": 0}, "mean_difference": 0.035, "mean_absolute_difference_as_percent_of_the_mean_size": 6.5, "mean_absolute_difference_in_changes_between_members_as_percent_of_their_mean_size": 36.0}, "ωB97M-V against r²SCAN+rVV10": {"on_each_member's_sign": {"agree": 2, "disagree": 0}, "on_each_pair's_order": {"agree": 1, "disagree": 0}, "mean_difference": 0.045, "mean_absolute_difference_as_percent_of_the_mean_size": 6.5, "mean_absolute_difference_in_changes_between_members_as_percent_of_their_mean_size": 4.0}, "RPBE against r²SCAN+rVV10": {"on_each_member's_sign": {"agree": 2, "disagree": 0}, "on_each_pair's_order": {"agree": 0, "disagree": 1}, "mean_difference": 0.325, "mean_absolute_difference_as_percent_of_the_mean_size": 46.8, "mean_absolute_difference_in_changes_between_members_as_percent_of_their_mean_size": 156.0}}}, {"quantity": "the saddle's energy from the gas, in eV", "methods_and_checks": ["Plane-wave PAW DFT on slabs in the DFT code, with no zero-point terms. A learned potential proposed the structures, r²SCAN+rVV10 converged them, and any other method is a single point on those. This sort of step missed our check against measurements. Against 4 measured apparent activation energies, of silanes with silica's OH and of water with Al–CH₃, with zero-point terms added, r²SCAN+rVV10 was off by 0.27 eV on average (31% of their mean size), and too low in 2. On the same structures the error was 0.26 eV (30%) in HSE06-D3(BJ), 0.28 eV (33%) in rev-vdW-DF2, 0.48 eV (56%) in RPBE. Of 5 differences over 0.3 eV between those cases, r²SCAN+rVV10 had the right sign in 3, and was off by 0.45 eV (55%) on average. One reference was measured in supercritical CO₂, and one is our slope through two measured rates. No barrier of a metal precursor, or on a nitride, was checked. As a rough test of energies, one molecule's ligand exchanges in r²SCAN+rVV10 released this share of a whole cycle's measured heat, which includes the film's condensation: 72% for Al₂O₃. RPBE has no dispersion term, so can put a state that dispersion binds, as it does a large adsorbed molecule, far too high. The methods' agreement is therefore also counted without it."], "members": [{"member": "Zr(NMe₂)₄", "note": "Its own record lists a doubt. A ligand on its prepared surface had taken a further hydrogen. It lies at whichever site of one amorphous patch its own search chose, so a difference from another member can be that of their sites.", "r²SCAN+rVV10": 0.03, "HSE06-D3(BJ)": 0.1, "rev-vdW-DF2": 0.08, "RPBE": 0.49, "ωB97M-V": 0.15}, {"member": "ZrCp(NMe₂)₃", "note": "Its own record lists a doubt. It counts from a metastable form of the surface, which other members may not. Its barrier is out of a deeper well, in which a bond has already changed. It lies at whichever site of one amorphous patch its own search chose, so a difference from another member can be that of their sites.", "r²SCAN+rVV10": -0.65, "HSE06-D3(BJ)": -0.53, "rev-vdW-DF2": -0.39, "RPBE": 0.89, "ωB97M-V": -0.67}], "agreement": {"margin": 0.03, "all methods but RPBE": {"on_each_member's_sign": {"agree": 1, "disagree": 0, "too_close_to_tell": 1}, "on_each_pair's_order": {"agree": 1, "disagree": 0}}, "all methods": {"on_each_member's_sign": {"agree": 0, "disagree": 1, "too_close_to_tell": 1}, "on_each_pair's_order": {"agree": 0, "disagree": 1}}, "HSE06-D3(BJ) against r²SCAN+rVV10": {"on_each_member's_sign": {"agree": 1, "disagree": 0, "too_close_to_tell": 1}, "on_each_pair's_order": {"agree": 1, "disagree": 0}, "mean_difference": 0.095, "mean_absolute_difference_as_percent_of_the_mean_size": 27.9, "mean_absolute_difference_in_changes_between_members_as_percent_of_their_mean_size": 7.4}, "rev-vdW-DF2 against r²SCAN+rVV10": {"on_each_member's_sign": {"agree": 1, "disagree": 0, "too_close_to_tell": 1}, "on_each_pair's_order": {"agree": 1, "disagree": 0}, "mean_difference": 0.155, "mean_absolute_difference_as_percent_of_the_mean_size": 45.6, "mean_absolute_difference_in_changes_between_members_as_percent_of_their_mean_size": 30.9}, "ωB97M-V against r²SCAN+rVV10": {"on_each_member's_sign": {"agree": 1, "disagree": 0, "too_close_to_tell": 1}, "on_each_pair's_order": {"agree": 1, "disagree": 0}, "mean_difference": 0.05, "mean_absolute_difference_as_percent_of_the_mean_size": 20.6, "mean_absolute_difference_in_changes_between_members_as_percent_of_their_mean_size": 20.6}, "RPBE against r²SCAN+rVV10": {"on_each_member's_sign": {"agree": 0, "disagree": 1, "too_close_to_tell": 1}, "on_each_pair's_order": {"agree": 0, "disagree": 1}, "mean_difference": 1.0, "mean_absolute_difference_as_percent_of_the_mean_size": 294.1, "mean_absolute_difference_in_changes_between_members_as_percent_of_their_mean_size": 158.8}}}, {"quantity": "the adsorption energy, in eV", "methods_and_checks": ["Plane-wave PAW DFT on slabs in the DFT code, with no zero-point terms. A learned potential proposed the structures, r²SCAN+rVV10 converged them, and any other method is a single point on those. This sort of step missed our check against measurements. Against 4 measured apparent activation energies, of silanes with silica's OH and of water with Al–CH₃, with zero-point terms added, r²SCAN+rVV10 was off by 0.27 eV on average (31% of their mean size), and too low in 2. On the same structures the error was 0.26 eV (30%) in HSE06-D3(BJ), 0.28 eV (33%) in rev-vdW-DF2, 0.48 eV (56%) in RPBE. Of 5 differences over 0.3 eV between those cases, r²SCAN+rVV10 had the right sign in 3, and was off by 0.45 eV (55%) on average. One reference was measured in supercritical CO₂, and one is our slope through two measured rates. No barrier of a metal precursor, or on a nitride, was checked. As a rough test of energies, one molecule's ligand exchanges in r²SCAN+rVV10 released this share of a whole cycle's measured heat, which includes the film's condensation: 72% for Al₂O₃. RPBE has no dispersion term, so can put a state that dispersion binds, as it does a large adsorbed molecule, far too high. The methods' agreement is therefore also counted without it."], "members": [{"member": "Zr(NMe₂)₄", "note": "Its own record lists a doubt. A ligand on its prepared surface had taken a further hydrogen. It lies at whichever site of one amorphous patch its own search chose, so a difference from another member can be that of their sites.", "r²SCAN+rVV10": -0.79, "HSE06-D3(BJ)": -0.78, "rev-vdW-DF2": -0.73, "RPBE": -0.46, "ωB97M-V": -0.72}, {"member": "ZrCp(NMe₂)₃", "note": "Its own record lists a doubt. It counts from a metastable form of the surface, which other members may not. Its barrier is out of a deeper well, in which a bond has already changed. It lies at whichever site of one amorphous patch its own search chose, so a difference from another member can be that of their sites.", "r²SCAN+rVV10": -1.04, "HSE06-D3(BJ)": -0.98, "rev-vdW-DF2": -0.86, "RPBE": 0.0, "ωB97M-V": -1.03}], "agreement": {"margin": 0.03, "all methods but RPBE": {"on_each_member's_sign": {"agree": 2, "disagree": 0}, "on_each_pair's_order": {"agree": 1, "disagree": 0}}, "all methods": {"on_each_member's_sign": {"agree": 1, "disagree": 0, "too_close_to_tell": 1}, "on_each_pair's_order": {"agree": 0, "disagree": 1}}, "HSE06-D3(BJ) against r²SCAN+rVV10": {"on_each_member's_sign": {"agree": 2, "disagree": 0}, "on_each_pair's_order": {"agree": 1, "disagree": 0}, "mean_difference": 0.035, "mean_absolute_difference_as_percent_of_the_mean_size": 3.8, "mean_absolute_difference_in_changes_between_members_as_percent_of_their_mean_size": 20.0}, "rev-vdW-DF2 against r²SCAN+rVV10": {"on_each_member's_sign": {"agree": 2, "disagree": 0}, "on_each_pair's_order": {"agree": 1, "disagree": 0}, "mean_difference": 0.12, "mean_absolute_difference_as_percent_of_the_mean_size": 13.1, "mean_absolute_difference_in_changes_between_members_as_percent_of_their_mean_size": 48.0}, "ωB97M-V against r²SCAN+rVV10": {"on_each_member's_sign": {"agree": 2, "disagree": 0}, "on_each_pair's_order": {"agree": 1, "disagree": 0}, "mean_difference": 0.04, "mean_absolute_difference_as_percent_of_the_mean_size": 4.4, "mean_absolute_difference_in_changes_between_members_as_percent_of_their_mean_size": 24.0}, "RPBE against r²SCAN+rVV10": {"on_each_member's_sign": {"agree": 1, "disagree": 0, "too_close_to_tell": 1}, "on_each_pair's_order": {"agree": 0, "disagree": 1}, "mean_difference": 0.685, "mean_absolute_difference_as_percent_of_the_mean_size": 74.9, "mean_absolute_difference_in_changes_between_members_as_percent_of_their_mean_size": 284.0}}}, {"quantity": "the reaction energy, in eV", "methods_and_checks": ["Plane-wave PAW DFT on slabs in the DFT code, with no zero-point terms. A learned potential proposed the structures, r²SCAN+rVV10 converged them, and any other method is a single point on those. This sort of step missed our check against measurements. Against 4 measured apparent activation energies, of silanes with silica's OH and of water with Al–CH₃, with zero-point terms added, r²SCAN+rVV10 was off by 0.27 eV on average (31% of their mean size), and too low in 2. On the same structures the error was 0.26 eV (30%) in HSE06-D3(BJ), 0.28 eV (33%) in rev-vdW-DF2, 0.48 eV (56%) in RPBE. Of 5 differences over 0.3 eV between those cases, r²SCAN+rVV10 had the right sign in 3, and was off by 0.45 eV (55%) on average. One reference was measured in supercritical CO₂, and one is our slope through two measured rates. No barrier of a metal precursor, or on a nitride, was checked. As a rough test of energies, one molecule's ligand exchanges in r²SCAN+rVV10 released this share of a whole cycle's measured heat, which includes the film's condensation: 72% for Al₂O₃. RPBE has no dispersion term, so can put a state that dispersion binds, as it does a large adsorbed molecule, far too high. The methods' agreement is therefore also counted without it."], "members": [{"member": "Zr(NMe₂)₄", "note": "Its own record lists a doubt. A ligand on its prepared surface had taken a further hydrogen. It lies at whichever site of one amorphous patch its own search chose, so a difference from another member can be that of their sites.", "r²SCAN+rVV10": -0.69, "HSE06-D3(BJ)": -0.65, "rev-vdW-DF2": -0.69, "RPBE": -1.01, "ωB97M-V": -0.64}, {"member": "ZrCp(NMe₂)₃", "note": "Its own record lists a doubt. It counts from a metastable form of the surface, which other members may not. Its barrier is out of a deeper well, in which a bond has already changed. It lies at whichever site of one amorphous patch its own search chose, so a difference from another member can be that of their sites.", "r²SCAN+rVV10": -0.53, "HSE06-D3(BJ)": -0.51, "rev-vdW-DF2": -0.49, "RPBE": -0.81, "ωB97M-V": -0.58}], "agreement": {"margin": 0.03, "all methods but RPBE": {"on_each_member's_sign": {"agree": 2, "disagree": 0}, "on_each_pair's_order": {"agree": 1, "disagree": 0}}, "all methods": {"on_each_member's_sign": {"agree": 2, "disagree": 0}, "on_each_pair's_order": {"agree": 1, "disagree": 0}}, "HSE06-D3(BJ) against r²SCAN+rVV10": {"on_each_member's_sign": {"agree": 2, "disagree": 0}, "on_each_pair's_order": {"agree": 1, "disagree": 0}, "mean_difference": 0.03, "mean_absolute_difference_as_percent_of_the_mean_size": 4.9, "mean_absolute_difference_in_changes_between_members_as_percent_of_their_mean_size": 12.5}, "rev-vdW-DF2 against r²SCAN+rVV10": {"on_each_member's_sign": {"agree": 2, "disagree": 0}, "on_each_pair's_order": {"agree": 1, "disagree": 0}, "mean_difference": 0.02, "mean_absolute_difference_as_percent_of_the_mean_size": 3.3, "mean_absolute_difference_in_changes_between_members_as_percent_of_their_mean_size": 25.0}, "ωB97M-V against r²SCAN+rVV10": {"on_each_member's_sign": {"agree": 2, "disagree": 0}, "on_each_pair's_order": {"agree": 1, "disagree": 0}, "mean_difference": 0.0, "mean_absolute_difference_as_percent_of_the_mean_size": 8.2, "mean_absolute_difference_in_changes_between_members_as_percent_of_their_mean_size": 62.5}, "RPBE against r²SCAN+rVV10": {"on_each_member's_sign": {"agree": 2, "disagree": 0}, "on_each_pair's_order": {"agree": 1, "disagree": 0}, "mean_difference": -0.3, "mean_absolute_difference_as_percent_of_the_mean_size": 49.2, "mean_absolute_difference_in_changes_between_members_as_percent_of_their_mean_size": 25.0}}}]}